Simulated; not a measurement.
{"material": "amorphous Ta₀.₇La₀.₃O₂.₂ on Si", "family": "amorphous insulators on silicon, germanium and other cubic channels", "design": {"channel": "Si", "host": "Ta", "guest": "La", "share": 0.3, "nitrogen": 0}, "what": "one cell of amorphous Ta₀.₇La₀.₃O₂.₂", "formula": "La9Ta21O66", "method": "Quenched from the melt with the learned potential PET-MAD, which also gave the vibrations, and relaxed with its cell in r²SCAN (our DFT code). The gap with vibrations is from one snapshot, so its difference from the gap at rest is noisy. A gap is at Γ. It passes over one filled level for every 20 anions, and up to as many empty ones that are spread over fewer than ten atoms. The optical permittivity is from r²SCAN in VASP.", "check_against_measurements": {"summary": "This method failed its check, against internal photoemission from one group on 12 channels and photoemission from seven groups on silicon. Between channels, a change in the insulator's conduction edge over the channel's valence edge was 0.68 eV off (root mean square), where 0.5 was allowed and predicting no change gives 0.70. A change of insulator was 0.69 eV off for electrons, against 0.64, and 0.87 for holes, against 0.92. Without silica, both were about twice as far off as predicting no change. Against internal photoemission, the conduction edges of insulators other than silica lay 0.5 eV too low on silicon, on average, and 0.5 eV too high on germanium. Barriers for holes were 0.7 eV too high on average, and Al₂O₃'s and HfO₂'s on silicon 0.9 to 2.3 eV too high. Nine of the alloy channels weren't compared, SiGe among them. The channel's gap, which the barrier for electrons subtracts, is unchecked, as are the density, the permittivity and the bonds.", "properties": {}}, "caveats": ["By our own rule, a cell is partly crystallised if its cations' strongest Bragg peak is over half a perfect crystal's. Glassy ones have 0.15 to 0.4 of it, and some lie between.", "The hybrid's gaps of these glasses can miss those of real films by about 2 eV either way. Silica's is 9.9 eV against a measured 8.9 (Afanas'ev and Stesmans, 2000)."], "quench_ps": 13.8, "partly_crystallised": false, "density_g_cm3": 6.981, "optical_permittivity_zz": 3.92, "gap_ev": {"r2scan": 3.96, "hse06": 5.025, "dielectric_dependent_pbe0": 5.841, "dielectric_dependent_pbe0_with_vibrations": 5.725}, "cations": {"La": {"anions_around": 7.556, "median_bond_angstrom": 2.514}, "Ta": {"anions_around": 5.571, "median_bond_angstrom": 1.948}}, "largest_force_left_ev_angstrom": 0.038, "structure_from_learned_potential": {"lattice_angstrom": [[11.334, 0.0, 0.0], [0.0, 11.334, 0.0], [0.0, 0.0, 11.334]], "sites_fractional": [["La", 0.3725, 0.0416, 0.4661], ["O", 0.3024, 0.4588, 0.219], ["O", 0.2667, 0.5944, 0.0407], ["O", 0.4383, 0.835, 0.4082], ["Ta", 0.8329, 0.4487, 0.12], ["Ta", 0.6021, 0.1402, 0.8723], ["Ta", 0.0409, 0.1535, 0.2467], ["Ta", 0.3439, 0.7346, 0.0408], ["O", 0.8717, 0.2134, 0.6347], ["O", 0.1962, 0.0364, 0.8728], ["O", 0.3166, 0.0416, 0.086], ["Ta", 0.3214, 0.4208, 0.0578], ["O", 0.0365, 0.5912, 0.5289], ["O", 0.1804, 0.574, 0.7437], ["O", 0.8149, 0.5871, 0.4084], ["Ta", 0.0263, 0.2391, 0.6632], ["Ta", 0.5156, 0.2956, 0.6373], ["O", 0.6673, 0.7574, 0.4551], ["La", 0.4533, 0.3676, 0.327], ["O", 0.6249, 0.6281, 0.8649], ["O", 0.2108, 0.6914, 0.3856], ["O", 0.7092, 0.5748, 0.1717], ["O", 0.9508, 0.64, 0.7487], ["O", 0.9872, 0.3796, 0.7853], ["O", 0.3768, 0.2937, 0.738], ["La", 0.0894, 0.7864, 0.8159], ["O", 0.9084, 0.8889, 0.7825], ["O", 0.5937, 0.0085, 0.462], ["Ta", 0.7278, 0.149, 0.1644], ["La", 0.8764, 0.8702, 0.1736], ["La", 0.7782, 0.1181, 0.4765], ["O", 0.4084, 0.2815, 0.1066], ["O", 0.8785, 0.9513, 0.5451], ["O", 0.9522, 0.4814, 0.2207], ["La", 0.7487, 0.4608, 0.8044], ["La", 0.4069, 0.5742, 0.7758], ["O", 0.5873, 0.1905, 0.2591], ["Ta", 0.3039, 0.1434, 0.7877], ["O", 0.6392, 0.4616, 0.3766], ["O", 0.0834, 0.1614, 0.0561], ["Ta", 0.3692, 0.6572, 0.4424], ["O", 0.3304, 0.0513, 0.6626], ["O", 0.0977, 0.988, 0.1993], ["O", 0.4321, 0.1185, 0.8906], ["O", 0.3674, 0.7462, 0.8782], ["O", 0.7255, 0.325, 0.1404], ["Ta", 0.6693, 0.6332, 0.3343], ["O", 0.4984, 0.6228, 0.3353], ["O", 0.9568, 0.1458, 0.8468], ["O", 0.7476, 0.0217, 0.2769], ["O", 0.7125, 0.0219, 0.8453], ["O", 0.3275, 0.4975, 0.4515], ["Ta", 0.0488, 0.2777, 0.9333], ["O", 0.6849, 0.7851, 0.2421], ["Ta", 0.8777, 0.0046, 0.8904], ["Ta", 0.0426, 0.5192, 0.6775], ["O", 0.4375, 0.4673, 0.9553], ["O", 0.5106, 0.7115, 0.0717], ["O", 0.1555, 0.2399, 0.7905], ["O", 0.4008, 0.682, 0.5961], ["O", 0.4325, 0.2579, 0.502], ["O", 0.0767, 0.3673, 0.5711], ["O", 0.1279, 0.2785, 0.2937], ["O", 0.8345, 0.4893, 0.6203], ["O", 0.673, 0.2834, 0.8774], ["Ta", 0.1675, 0.9932, 0.0322], ["O", 0.5597, 0.4487, 0.6879], ["Ta", 0.0446, 0.9584, 0.5093], ["La", 0.116, 0.4763, 0.3624], ["Ta", 0.1531, 0.8192, 0.2882], ["O", 0.1814, 0.3672, 0.9827], ["Ta", 0.7724, 0.4218, 0.4798], ["O", 0.0482, 0.7507, 0.1859], ["O", 0.9866, 0.0872, 0.3873], ["O", 0.8144, 0.0453, 0.0529], ["Ta", 0.5851, 0.8881, 0.3519], ["O", 0.669, 0.302, 0.5414], ["O", 0.5043, 0.9693, 0.2276], ["Ta", 0.4464, 0.1196, 0.1665], ["O", 0.0955, 0.1033, 0.5955], ["O", 0.8916, 0.2007, 0.2045], ["O", 0.0003, 0.93, 0.9867], ["O", 0.8026, 0.5499, 0.9846], ["O", 0.8717, 0.323, 0.4093], ["O", 0.5719, 0.1527, 0.7017], ["La", 0.8768, 0.7355, 0.5581], ["O", 0.2023, 0.8359, 0.9958], ["O", 0.9967, 0.8363, 0.3885], ["Ta", 0.6681, 0.6714, 0.0167], ["O", 0.2933, 0.8091, 0.1943], ["O", 0.193, 0.947, 0.412], ["O", 0.3592, 0.1592, 0.2984], ["O", 0.0808, 0.8413, 0.6199], ["O", 0.764, 0.7987, 0.0072], ["O", 0.5965, 0.1182, 0.0487], ["O", 0.9257, 0.3558, 0.0066]]}, "structure_after_r2scan": {"lattice_angstrom": [[11.01, -0.201, 0.244], [-0.201, 11.159, -0.144], [0.244, -0.144, 11.833]], "sites_fractional": [["La", 0.3636, 0.0445, 0.494], ["O", 0.297, 0.4693, 0.205], ["O", 0.265, 0.5777, 0.0119], ["O", 0.4319, 0.8304, 0.4039], ["Ta", 0.8446, 0.4457, 0.0908], ["Ta", 0.6046, 0.1639, 0.8923], ["Ta", 0.0388, 0.1536, 0.2587], ["Ta", 0.3404, 0.7253, 0.0292], ["O", 0.89, 0.1991, 0.623], ["O", 0.1792, 0.0764, 0.9093], ["O", 0.3137, 0.0407, 0.0931], ["Ta", 0.3296, 0.4046, 0.0574], ["O", 0.0301, 0.5982, 0.5171], ["O", 0.1875, 0.5973, 0.7346], ["O", 0.8188, 0.5927, 0.3815], ["Ta", 0.0441, 0.2523, 0.6398], ["Ta", 0.5227, 0.2987, 0.6401], ["O", 0.6721, 0.7632, 0.4249], ["La", 0.4294, 0.3644, 0.3312], ["O", 0.6287, 0.6294, 0.8728], ["O", 0.2127, 0.6949, 0.3812], ["O", 0.7044, 0.5582, 0.1534], ["O", 0.9461, 0.6372, 0.7297], ["O", 0.9695, 0.3988, 0.7312], ["O", 0.3659, 0.3185, 0.7362], ["La", 0.0857, 0.7889, 0.8057], ["O", 0.8958, 0.8732, 0.7939], ["O", 0.5817, 0.0095, 0.4632], ["Ta", 0.7257, 0.1466, 0.1764], ["La", 0.8769, 0.8632, 0.1866], ["La", 0.7804, 0.1164, 0.473], ["O", 0.4107, 0.2788, 0.134], ["O", 0.8755, 0.9526, 0.5527], ["O", 0.9542, 0.4772, 0.1948], ["La", 0.7683, 0.4796, 0.7898], ["La", 0.4069, 0.5647, 0.7831], ["O", 0.5896, 0.1895, 0.2695], ["Ta", 0.3, 0.177, 0.8085], ["O", 0.6447, 0.446, 0.355], ["O", 0.0646, 0.1533, 0.0855], ["Ta", 0.3689, 0.6578, 0.4455], ["O", 0.3297, 0.0679, 0.6985], ["O", 0.0923, 0.9814, 0.2071], ["O", 0.4285, 0.1627, 0.9064], ["O", 0.391, 0.7425, 0.8791], ["O", 0.7496, 0.3077, 0.1205], ["Ta", 0.6701, 0.6236, 0.3112], ["O", 0.498, 0.6078, 0.3413], ["O", 0.9326, 0.1179, 0.8896], ["O", 0.7408, 0.0008, 0.2927], ["O", 0.6967, 0.0261, 0.8654], ["O", 0.3067, 0.497, 0.439], ["Ta", 0.0502, 0.2304, 0.9431], ["O", 0.6781, 0.7697, 0.219], ["Ta", 0.845, 0.9639, 0.9161], ["Ta", 0.0586, 0.5296, 0.6563], ["O", 0.4546, 0.4504, 0.9618], ["O", 0.5051, 0.7002, 0.0704], ["O", 0.125, 0.2375, 0.7831], ["O", 0.4039, 0.6651, 0.5931], ["O", 0.432, 0.257, 0.5138], ["O", 0.1141, 0.3828, 0.5589], ["O", 0.1362, 0.2796, 0.2965], ["O", 0.7791, 0.5339, 0.595], ["O", 0.6951, 0.3019, 0.8903], ["Ta", 0.1597, 0.9826, 0.0434], ["O", 0.5664, 0.4517, 0.6943], ["Ta", 0.0459, 0.963, 0.512], ["La", 0.1015, 0.4859, 0.3492], ["Ta", 0.1552, 0.8178, 0.291], ["O", 0.2159, 0.3123, 0.9676], ["Ta", 0.7694, 0.4348, 0.4656], ["O", 0.0401, 0.7375, 0.2046], ["O", 0.9915, 0.086, 0.3975], ["O", 0.8062, 0.0319, 0.079], ["Ta", 0.5888, 0.8924, 0.3463], ["O", 0.675, 0.3042, 0.5376], ["O", 0.5105, 0.9612, 0.2198], ["Ta", 0.4416, 0.1097, 0.1794], ["O", 0.1253, 0.1143, 0.5753], ["O", 0.8773, 0.1976, 0.25], ["O", 0.9955, 0.9154, 0.9979], ["O", 0.8186, 0.5629, 0.9744], ["O", 0.9063, 0.3579, 0.4269], ["O", 0.5766, 0.1735, 0.7234], ["La", 0.8649, 0.7331, 0.5469], ["O", 0.2114, 0.8386, 0.975], ["O", 0.9957, 0.8367, 0.397], ["Ta", 0.6699, 0.6708, 0.0167], ["O", 0.2811, 0.8081, 0.1754], ["O", 0.197, 0.9459, 0.4096], ["O", 0.3572, 0.1408, 0.3149], ["O", 0.0891, 0.8576, 0.6234], ["O", 0.7633, 0.8128, 0.9981], ["O", 0.5926, 0.1297, 0.0579], ["O", 0.9549, 0.3598, 0.9819]]}, "run_times": ["r²SCAN and HSE06 on the channel's crystal in our DFT code (8 atoms): 26 s on 16 vCPUs (Intel Xeon).", "melt, quench and vibrations of the glass with PET-MAD, 6 runs (96 atoms): 793 to 2,011 s each on 4 vCPUs (AMD EPYC, Intel Xeon).", "r²SCAN relaxation of the glass in our DFT code, 6 runs (96 atoms): 142 to 574 s each on 16 vCPUs (AMD EPYC, Intel Xeon).", "levels of the glass in our DFT code, once with HSE06 and twice with dielectric-dependent PBE0, 6 runs (96 atoms): 222 to 411 s each on 16 vCPUs (AMD EPYC, Intel Xeon).", "melt and quench of the insulator on the channel with PET-MAD, 10 runs (213 atoms): 1,100 to 1,289 s each on 16 vCPUs (AMD EPYC).", "r²SCAN relaxation of the stack in our DFT code, 10 runs (213 atoms): 117 to 407 s each on 16 vCPUs (AMD EPYC, Intel Xeon)."]}